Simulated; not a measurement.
{"formula": "C17H17BrClNO3", "space_group": "P-1", "property": "refractive index and optical absorption", "method": {"name": "r²SCAN+rVV10 by independent particles, moved to HSE06's gap, without excitons, local fields, phonons or spin–orbit coupling", "program": "dft", "known_error": "In our tests on three crystals of molecules or rare-gas atoms the refractive index was 6 to 9% too high, partly because their relaxed cells are denser than the measured ones."}, "notes": ["The onsets rest on HSE06's gap, which is too narrow in such crystals, and leave out excitons, which lower a real edge and so take back much of that error, or reverse it. In our two tests, that gap lay 0.3 and 0.4 eV above the measured edge of absorption.", "Coordinates of k are in the reciprocal axes of the conventional cell.", "The remaining notes are on the crystal's structure and ground state.", "In a crystal of molecules, the gap in r²SCAN+rVV10 was typically 35 to 45% narrower than by G₀W₀ in our tests."], "values": {"refractive_index_at_long_wavelengths": 1.75, "electronic_permittivity": 3.07, "refractive_index_at_589_nm": 1.79, "refractive_index_at_589_nm_by_polarisation": {"at 20° from a": 1.77, "at 30° from c": 1.78, "at 50° from b": 1.83}, "birefringence_at_long_wavelengths": 0.05, "birefringence_at_589_nm": 0.052, "abbe_number": 24, "onset_of_direct_absorption_at_1_per_μm_eV": 3.94, "onset_above_band_gap_eV": 0.21, "onset_of_direct_absorption_at_10_per_μm_eV": 4.51, "direct_absorption_at_589_nm_per_μm": 0, "efficiency_of_an_ideal_solar_cell_0.5_μm_thick_by_direct_absorption_percent": 0.1}, "structure": {"cell": {"a": 8.66, "b": 9.673, "c": 10.779, "alpha": 83.92, "beta": 76.06, "gamma": 65.79}, "sites": [["C", "2i", -0.0174, 0.3246, 0.4838], ["C", "2i", 0.0393, 0.7329, 1.0006], ["C", "2i", 0.0455, 0.7961, 0.4248], ["C", "2i", 0.1116, 0.5937, 0.0593], ["C", "2i", 0.1261, 0.7637, 0.8818], ["C", "2i", 0.2713, 0.4859, 1.0016], ["C", "2i", 0.2847, 0.6547, 0.8198], ["C", "2i", 0.3272, 0.7572, 0.4429], ["C", "2i", 0.3188, 0.1213, 0.1975], ["C", "2i", 0.3571, 0.5168, 0.8832], ["C", "2i", 0.3554, 0.8255, 0.65], ["C", "2i", 0.3567, 0.0491, 0.7493], ["C", "2i", 0.3972, 0.1878, 0.2562], ["C", "2i", 0.4049, 0.9686, 0.1663], ["C", "2i", 0.4315, 0.812, 0.5049], ["C", "2i", 0.4328, 0.118, 0.8083], ["C", "2i", 0.4402, 0.8966, 0.7162], ["H", "2i", 0.0732, 0.1022, 0.5698], ["H", "2i", 0.0843, 0.182, 0.9538], ["H", "2i", 0.0138, 0.2874, 0.3854], ["H", "2i", 0.092, 0.3438, 0.4996], ["H", "2i", 0.0669, 0.8734, 0.8381], ["H", "2i", 0.132, 0.5692, 0.5027], ["H", "2i", 0.0995, 0.7569, 0.3264], ["H", "2i", 0.1929, 0.1878, 0.1756], ["H", "2i", 0.2186, 0.9011, 0.6612], ["H", "2i", 0.2304, 0.1172, 0.7283], ["H", "2i", 0.3301, 0.3787, 0.0488], ["H", "2i", 0.3301, 0.3069, 0.2808], ["H", "2i", 0.3662, 0.2368, 0.8335], ["H", "2i", 0.3892, 0.3691, 0.5749], ["H", "2i", 0.4851, 0.5922, 0.6658], ["H", "2i", 0.4202, 0.9245, 0.4659], ["H", "2i", 0.4826, 0.4334, 0.8387], ["O", "2i", 0.162, 0.8501, 0.4627], ["O", "2i", 0.3929, 0.6394, 0.3837], ["O", "2i", 0.394, 0.2917, 0.5214], ["N", "2i", 0.3679, 0.6765, 0.6972], ["Br", "2i", 0.2974, 0.8777, 0.0855], ["Cl", "2i", 0.0027, 0.5536, 0.208]], "relaxed_in": "r²SCAN+rVV10", "starting_structure": "a measured one from the Crystallography Open Database"}, "ground_state": {"method": "r²SCAN+rVV10", "program": "dft", "energy_above_hull_meV_per_atom": 232, "magnetic_order": "none"}, "notes_on_the_results": {"notes": ["Every transition is moved up by 0.81 eV, which makes the least direct gap 3.76 eV, as in HSE06. The band gap in HSE06 is 3.73 eV, and without phonons nothing is absorbed between the two.", "The transition across r²SCAN+rVV10's least direct gap, at the zone-boundary point k = (0, 0, 0.5), is forbidden or nearly so: its Kane energy 2|p|²/m is under 0.01 eV. The first transition at that point whose mean Kane energy is 1 eV or more lies 0.78 eV higher.", "Some polarisation reaches 1 per μm at 3.90 eV, and at 4.12 eV all of them do, a spread of 0.22 eV. The first polarisation lies at 52° from c and the last at 29° from a, 77° apart.", "Up to 11 eV, the mean ε₂, smoothed by 0.1 eV, has 5 peaks, of which the lowest in energy and the most prominent are 1.6 at 4.7 eV, 3.4 at 5.4 eV, 2.9 at 6.0 eV and 2.5 at 10.1 eV.", "The remaining notes are on the crystal's structure and ground state.", "Its volume ends 7% smaller than in the measured structure from which it began. The calculation leaves out thermal and zero-point expansion."]}, "run_times": {"this_property": ["HSE06 single point with band energies (80 atoms, 12 k-points, bands at 6 k-points): 84 s on 32 vCPUs (Intel Xeon).", "r²SCAN+rVV10 single point with independent-particle optics (80 atoms, 24 k-points, 315 bands, k·p interpolation between the k-points): 1.7 min on 16 vCPUs (Intel Xeon).", "r²SCAN+rVV10 single point with independent-particle optics (80 atoms, 24 k-points, 1 k-point for the optics, 112 empty bands): 31 s on 16 vCPUs (AMD EPYC).", "Together these used 81 vCPU-minutes."]}}